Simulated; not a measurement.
{"formula": "AgZrGe2O7", "space_group": "C2", "property": "band gap and magnetic moments under pressure", "method": {"name": "r²SCAN, from cells of slightly less and more volume with the shape and atoms relaxed, at 0 K", "program": "dft", "known_error": "In our tests of r²SCAN on nine mostly stiff crystals without moments, the gap's dE/d ln V was on average 1.0 eV from the measured one and its dE/dP 7 meV per GPa, though a soft crystal's error per GPa can be many times that, and those tests say nothing of a magnet's slopes."}, "notes": ["The remaining notes are on the crystal's structure and ground state.", "r²SCAN can choose the wrong magnetic order, or give one to a crystal that really has none."], "caution": "Some of these results are doubtful; see the notes after them.", "values": {"gap_slope_with_pressure_meV_per_GPa": 7.7, "gap_slope_with_log_volume_eV": -1.05, "least_direct_gap_slope_with_log_volume_eV": -1.52, "log_moment_slope_with_log_volume": -0.04, "hydrostatic_bulk_modulus_GPa": 137}, "structure": {"cell": {"a": 6.955, "b": 8.741, "c": 4.973, "beta": 103.91}, "sites": [["Ag", "2a", 0, 0, 0], ["Zr", "2a", 0, 0.6172, 0], ["Ge", "4c", 0.2095, 0.2888, 0.4143], ["O", "2b", 0, 0.2112, 0.5], ["O", "4c", 0.1069, 0.8035, 0.2759], ["O", "4c", 0.1654, 0.465, 0.254], ["O", "4c", 0.2466, 0.6482, 0.8181]], "relaxed_in": "r²SCAN", "starting_structure": "a calculated one from the Open Quantum Materials Database"}, "ground_state": {"method": "r²SCAN", "program": "dft", "energy_above_hull_meV_per_atom": 73, "band_gap_eV": 0.73, "magnetic_order": "antiferromagnetic"}, "notes_on_the_results": {"notes": ["With 2% less and more volume (steps of 0.02 in ln V), and the shape and atoms relaxed, in the same magnetic order, the pressure changes by +2.86 and −2.62 GPa, which is a bulk modulus of 137 GPa. Each 1% of volume changes a by 0.39%, b by 0.32% and c by 0.34%, and the angles too.", "The r²SCAN gap changes by +20 meV when squeezed and by −22 meV when stretched, so dE/d ln V is −1.05 eV and dE/dP is 7.7 meV per GPa.", "The least direct gap changes by +30 meV when squeezed and by −31 meV when stretched, so its dE/d ln V is −1.52 eV and its dE/dP is 11.1 meV per GPa.", "The integral of the spin density's size, which is 0.09 μB per atom, changes by +0.06% when squeezed and by −0.09% when stretched, so d ln m/d ln V is −0.04.", "Its elastic constants didn't settle whether the structure is mechanically stable, and these results are for it with its symmetry kept.", "The remaining notes are on the crystal's structure and ground state.", "Without a U, the gap in r²SCAN of a compound with moments on an open d shell can be several times too narrow."]}, "run_times": {"this_property": ["r²SCAN relaxation in a fixed cell, 7 runs (22 atoms, 144 k-points, spin-polarised): from 34 s (4 steps) to 2.8 min (6 steps) on 16 vCPUs, summing to 7.9 min.", "r²SCAN single point with band energies, 3 runs (22 atoms, 144 k-points, bands at 49 k-points, spin-polarised): 26 to 35 s each on 16 vCPUs (AMD EPYC), summing to 92 s.", "Together these used 2.5 vCPU-hours."]}}